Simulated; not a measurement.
{"formula": "CaLaPdZn", "space_group": "F-43m", "property": "relaxed structure and formation energy", "method": {"name": "r²SCAN", "program": "dft", "known_error": "On alloys and other crystals with few anions or none in our tests, it missed measured formation enthalpies by 0.05 eV per atom and volumes by 1.5% on average. Its competing phases and elements may have used any of our builds. Put on one zero, their energies agreed within 0.13 meV per atom in nine of ten, but about one magnetic run in fifty ended in another state."}, "notes": ["A learned potential took the relaxation's first steps, and DFT finished it. No distortion of lower symmetry was looked for, except any that an order of spins or orbitals brings, so the crystal may be unstable against one.", "The hull is built from a list of measured and predicted phases of these elements, in the same method. Most of those were relaxed by a learned potential and then loosely by DFT, which in a few left the potential's cell as it was.", "In our tests the cohesive energies of 22 transition metals missed by 0.4 eV per atom on average, and a compound carries its elements' errors in proportion.", "The states at the Fermi level are averaged over about 0.1 eV.", "Our list of phases has no other structure of this formula, so none was compared."], "values": {"formation_energy_eV_per_atom": -0.507, "energy_above_hull_meV_per_atom": 59, "cohesive_energy_eV_per_atom": 3.4, "band_gap_eV": 0.0, "states_at_fermi_level_per_eV_per_atom": 0.7, "unenhanced_sommerfeld_coefficient_mJ_per_K2_per_mol_of_atoms": 1.65, "density_g_per_cm3": 6.03, "volume_Å3_per_atom": 24.16, "magnetic_order": "none", "dimensions_of_bonding": 3, "is_polar": false, "nearest_neighbours_Å": {"Ca–Zn": 3.15, "La–Pd": 3.15}, "neighbours": {"Ca": "4 Zn at 3.15 Å, 4 Pd at 3.15 Å and 6 La at 3.64 Å", "La": "4 Pd at 3.15 Å, 4 Zn at 3.15 Å and 6 Ca at 3.64 Å", "Pd": "4 La at 3.15 Å and 4 Ca at 3.15 Å", "Zn": "4 Ca at 3.15 Å and 4 La at 3.15 Å"}, "shortest_distances_of_other_pairs_Å": {"Pd–Zn": 3.64}, "lowest_mixture_of_other_formulas": [{"formula": "LaZn2", "space_group": "Imma", "share_of_atoms": 0.333, "formation_energy_eV_per_atom": -0.4, "structure_is_from": "the Materials Project"}, {"formula": "Ca5Pd2", "space_group": "C2/c", "share_of_atoms": 0.292, "formation_energy_eV_per_atom": -0.484, "structure_is_from": "the Materials Project"}, {"formula": "LaPd", "space_group": "Cmcm", "share_of_atoms": 0.278, "formation_energy_eV_per_atom": -0.844, "structure_is_from": "the Materials Project"}, {"formula": "Ca3Pd2Zn2", "space_group": "Pbcm", "share_of_atoms": 0.097, "formation_energy_eV_per_atom": -0.583, "structure_is_by_analogy": true}], "energy_above_that_mixture_meV_per_atom": 59}, "structure": {"cell": {"a": 7.285}, "sites": [["Ca", "4a", 0, 0, 0], ["La", "4b", 0.5, 0.5, 0.5], ["Pd", "4c", 0.25, 0.25, 0.25], ["Zn", "4d", 0.75, 0.75, 0.75]], "relaxed_in": "r²SCAN", "before_relaxation": {"source": "a calculated one from the Alexandria database", "space_group": "F-43m", "cell": {"a": 7.315}, "sites": [["Ca", "4a", 0, 0, 0], ["La", "4b", 0.5, 0.5, 0.5], ["Pd", "4c", 0.25, 0.25, 0.25], ["Zn", "4d", 0.75, 0.75, 0.75]]}}, "notes_on_the_results": {"notes": ["The formation energy is relative to fcc Ca, double hcp La, fcc Pd (ferromagnetic in r²SCAN, unlike the real metal; the moments lower that metal by about 10 meV per Pd atom) and hcp Zn.", "No lower state came from starting with parallel or opposed spins."]}, "run_times": {"relaxation_and_ground_state": ["The learned potential PET-MAD, first guess at the structure, which DFT may not use (4 atoms): 10 s on 4 vCPUs (AMD EPYC).", "r²SCAN single point, 13 runs: from 6 s (4 atoms, 7×7×7 k-mesh, spin-polarised, light settings) to 34 s (8 atoms, 216 k-points, spin-polarised, light settings) on 4 vCPUs, summing to 3.5 min.", "r²SCAN relaxation, 2 runs (4 atoms, 4 steps): 7 s (432 k-points) and 26 s (13×13×13 k-mesh) on 4 vCPUs.", "r²SCAN single point with band energies (4 atoms, 8×8×8 k-mesh, bands at 96 k-points): 17 s on 4 vCPUs (Intel Xeon).", "Together these used 18 vCPU-minutes."]}}